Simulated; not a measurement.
{"formula": "NbNiPd6", "space_group": "Fmmm", "property": "magnetic ground state among collinear orders", "method": {"name": "r²SCAN", "program": "dft", "known_error": "On metals of V to Ni other than oxides and halides in our tests, it told rightly whether a magnet has a net moment or is an antiferromagnet in 82 of 96, made strong magnets' net moments 14% too large on average, and gave moments to 13 of 22 that have no magnetic order. Its competing phases and elements may have used any of our builds. Put on one zero, their energies agreed within 0.13 meV per atom in nine of ten, but about one magnetic run in fifty ended in another state."}, "notes": ["The moments are spins alone, and a site's is that within a sphere whose radius is about 0.4 of its atom's shortest bond.", "Plain r²SCAN's moments in the antiferromagnetic metals that we tested were about right where the measured ones are large, but 1 to 2 μB too high where those are about 2 μB or less. Plain r²SCAN also gives moments, small or large, to many metals that have no magnetic order."], "caution": "Some of these results are doubtful; see the notes after them.", "values": {"magnetic_order": "antiferromagnetic", "kind_of_order_is_decided_in_this_method": false, "net_moment_μB_per_formula_unit": 0.0, "site_moments_μB": {"Ni": [0.36, -0.36]}, "list_of_orders": [{"order": "the ground state's order (spins opposed in none of the Ni–Ni pairs at 4.70 Å and all at 6.20 Å)", "energy_meV_per_magnetic_atom": -1.6}, {"order": "no moments", "energy_meV_per_magnetic_atom": 0}]}, "structure": {"cell": {"a": 5.522, "b": 7.622, "c": 11.11}, "sites": [["Nb", "4a", 0, 0, 0], ["Ni", "4b", 0, 0, 0.5], ["Pd", "8i", 0, 0, 0.2506], ["Pd", "16j", 0.25, 0.25, 0.1212]], "relaxed_in": "r²SCAN", "starting_structure": "a calculated one from the Alexandria database"}, "ground_state": {"method": "r²SCAN", "program": "dft", "energy_above_hull_meV_per_atom": 70}, "notes_on_the_results": {"notes": ["By their coarse meshes of k-points, the list's energies can be several meV off.", "The magnetic order is undecided, since the lowest states are too close to rank with confidence. The values are for one of them. Spins are parallel out to 5.52 Å, and opposed in all of the Ni–Ni pairs at 6.20 Å and in all at 6.74 Å. The spins form alternating (001) layers, 5.6 Å apart. Only some starts reach its moments, and DFT often gives such a metal moments that the real one lacks, so this one's may not be real.", "This is the lowest state found from eight collinear starts. The list's distances and energies, per Ni, are from rougher runs with fewer k-points, on the structure relaxed from parallel spins. With the two compared states relaxed and with the full k-points, this state lies 1.1 meV per Ni below the state without moments."]}}